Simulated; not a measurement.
{"formula": "Ba2AgSi3", "space_group": "Fddd", "property": "point defect", "of": {"defect": "C on Si's site", "site": ["Si", "16f", 0.125, 0.4653, 0.125]}, "method": {"name": "HSE06 supercell at one k-point, with the atoms held where r²SCAN left them after a search in PBEsol, and corrected for its size", "program": "VASP 6.6.1, with our DFT code for the band gap and the permittivities, and pydefect 0.10.1 for the correction", "known_error": "This sort of defect wasn't checked systematically, but donors' levels deeper than 0.1 eV were 0.3 eV from measured ones on average, and anion vacancies' 0.5 eV; those tests had no host whose gap r²SCAN closes."}, "notes": ["VASP then ran HSE06 on one of the defect's structures and on the perfect cell, with the atoms held. Those are the states that were stable in r²SCAN or might become so, and the hybrid hasn't tested any other charge. The valence-band top is the perfect cell's highest level, moved by r²SCAN's step from its k-point to the true top, and the gap of 0.2 eV is HSE06's by our DFT code.", "An electron that might trap itself beside it wasn't sought. Only the nearest neighbours are listed, so longer bonds may be left out.", "The remaining notes are on the crystal's structure and ground state.", "In an intermetallic compound, boride, carbide or silicide of a transition metal, the gap in r²SCAN can be too wide as well as too narrow."], "caution": "Some of these results are doubtful; see the notes after them.", "values": {"host_band_gap_eV": 0.17, "stable_charges": [0], "transition_levels": []}, "structure": {"origin_choice": 2, "cell": {"a": 8.615, "b": 14.934, "c": 19.893}, "sites": [["Ba", "16g", 0.125, 0.125, 0.0006], ["Ba", "16g", 0.125, 0.125, 0.5004], ["Ag", "16f", 0.125, 0.292, 0.125], ["Si", "16f", 0.125, 0.4653, 0.125], ["Si", "32h", 0.114, 0.2953, 0.878]], "relaxed_in": "r²SCAN", "starting_structure": "a measured one from the Crystallography Open Database"}, "ground_state": {"method": "r²SCAN", "program": "our DFT code", "energy_above_hull_meV_per_atom": 0, "magnetic_order": "none"}, "notes_on_the_results": {"notes": ["Charges from +2 to −2 were calculated, in a supercell of 72 atoms whose images lie 12.4 Å apart. There, at one mean-value k-point, away from Γ, VASP relaxed 18 defect structures with PBEsol, and then, with r²SCAN, the best at each charge that the defect held. A relaxation stops, often at its first step in the second functional, once it is predicted to gain under 4 meV more in the first or 8 meV in the second, and that gain is counted. One that runs out of steps may have up to 50 meV left. The size correction (after Kumagai and Oba) uses a static permittivity of 27 to 41 by axis, from our DFT code's perturbation theory with r²SCAN. That functional gives this crystal a direct gap of only 0.11 eV, so the permittivity is a rough one, from a coarse k-mesh that avoids the points of high symmetry. Of two sites it is on the one that is lowest at a charge of 0, by 0.08 eV in PBEsol. Its other charges were started only there, and on another site its levels may differ.", "The defect is neutral at every Fermi level, with no level found in the gap. No positive state was found to be stable in the gap. No negative state was found to be stable in the gap.", "Counting from the valence-band top, the study from r²SCAN's energies, in the same gap, has no level in the gap.", "At a charge of 0, it has 2 Si at 1.91 Å and 1 Ag at 2.52 Å, where Si had 2 Si at 2.38 Å and 1 Ag at 2.59 Å, and lies 0.3 Å off the site.", "The remaining notes are on the crystal's structure and ground state.", "Learned potentials relaxed some other structures of this formula and put them higher, and DFT didn't calculate them, so one may still be lower."]}, "run_times": {"this_property": ["Our DFT code, r²SCAN single point (24 atoms, 3×3×3 k-mesh): 19 s on 4 vCPUs (AMD EPYC).", "Our DFT code, HSE06 single point with band energies, 3 runs (24 atoms, 45 k-points): from 5.8 min (bands at 2 k-points) to 7.0 min (bands at 4 k-points) on 32 vCPUs (AMD EPYC), summing to 19 min.", "Our DFT code, r²SCAN single point with band energies (24 atoms, 45 k-points, bands at 4 k-points): 13 s on 16 vCPUs (AMD EPYC).", "Our DFT code, r²SCAN DFPT permittivity and Born charges with their ground state (24 atoms, 3×3×3 k-mesh): 11 min on 16 vCPUs (AMD EPYC).", "Our DFT code, r²SCAN DFPT Γ-point phonons with their ground state (24 atoms, 3×3×3 k-mesh): 77 min on 16 vCPUs (AMD EPYC).", "pydefect, finite-size charge corrections, 14 runs: 2 to 4 s each on 4 vCPUs, summing to 41 s.", "Its runs, timed or not, include those on the perfect crystal, and the semilocal search for the defect's structures."]}}